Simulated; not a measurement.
{"formula": "YCrTeO6", "space_group": "P-31c", "property": "band gap and magnetic moments under pressure", "method": {"name": "r²SCAN+U (U = 1 eV on Cr), from cells of slightly less and more volume with the shape and atoms relaxed, at 0 K", "program": "dft", "known_error": "In our tests of r²SCAN on nine mostly stiff crystals without moments, the gap's dE/d ln V was on average 1.0 eV from the measured one and its dE/dP 7 meV per GPa, though a soft crystal's error per GPa can be many times that, and those tests say nothing of a magnet's slopes."}, "notes": ["The slopes leave out spin–orbit coupling, which can change them.", "The remaining notes are on the crystal's structure and ground state.", "In our tests on oxides, the gap in r²SCAN with a U missed measured ones by 0.5 eV on average, and was about as often too wide as too narrow.", "r²SCAN+U can choose the wrong magnetic order, or give one to a crystal that really has none."], "caution": "The crystal's structure or ground state is in some doubt; see the notes after the results.", "values": {"gap_slope_with_pressure_meV_per_GPa": 20.7, "gap_slope_with_log_volume_eV": -3.25, "least_direct_gap_slope_with_log_volume_eV": -1.62, "log_moment_slope_with_log_volume": 0.12, "hydrostatic_bulk_modulus_GPa": 157}, "structure": {"cell": {"a": 5.121, "c": 9.728}, "sites": [["Y", "2b", 0, 0, 0], ["Cr", "2c", "1/3", "2/3", 0.25], ["Te", "2d", "2/3", "1/3", 0.25], ["O", "12i", 0.009, 0.3655, 0.6403]], "relaxed_in": "r²SCAN+U (U = 1 eV on Cr)", "starting_structure": "a calculated one from the Materials Project"}, "ground_state": {"method": "r²SCAN+U", "program": "dft", "energy_above_hull_meV_per_atom": 0, "band_gap_eV": 3.23, "band_gap_with_spin_orbit_eV": 3.24, "magnetic_order": "antiferromagnetic"}, "notes_on_the_results": {"notes": ["With 2% less and more volume (steps of 0.02 in ln V), and the shape and atoms relaxed, in the same magnetic order, the pressure changes by +3.28 and −3.01 GPa, which is a bulk modulus of 157 GPa. Each 1% of volume changes a by 0.23% and c by 0.54%.", "The r²SCAN+U gap changes by +65 meV when squeezed and by −65 meV when stretched, so dE/d ln V is −3.25 eV and dE/dP is 20.7 meV per GPa.", "The least direct gap changes by +32 meV when squeezed and by −33 meV when stretched, so its dE/d ln V is −1.62 eV and its dE/dP is 10.3 meV per GPa.", "The integral of the spin density's size, which is 0.35 μB per atom, changes by −0.24% when squeezed and by +0.24% when stretched, so d ln m/d ln V is 0.12.", "The remaining notes are on the crystal's structure and ground state.", "Learned potentials relaxed some other structures of this formula and put them higher, and DFT didn't calculate them, so one may still be lower."]}, "run_times": {"this_property": ["r²SCAN+U relaxation in a fixed cell, 7 runs (36 atoms, 90 k-points, spin-polarised): from 51 s (2 steps) to 90 s (4 steps) on 16 vCPUs, summing to 8.9 min.", "r²SCAN+U single point with band energies, 3 runs (36 atoms, 90 k-points, bands at 64 k-points, spin-polarised): 54 to 67 s each on 16 vCPUs (AMD EPYC), summing to 3.0 min.", "Together these used 3.2 vCPU-hours."]}}